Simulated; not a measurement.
{"formula": "Cr3Si", "space_group": "Pm-3n", "property": "surface energy and work function", "of": {"face": "(1 1 1)", "terminations": ["Si, with 3 Cr at 0.65 Å beneath it as cut", "3 Cr, with Si at 0.65 Å beneath it as cut"]}, "method": {"name": "r²SCAN on a slab", "program": "dft", "known_error": "In our r²SCAN tests on four faces of Fe and Ni, work functions were 0.25 to 1.0 eV too low, and Fe's mean surface energy matched measurement; other magnets' are untested."}, "notes": ["The slab was started in the crystal's magnetic order, and no other was tried at the face.", "The surface stress is rough: in our test on one face of a metal, it went from 0.8 to 1.9 N/m with the mesh and the thickness.", "The moments are sizes, for each element's outermost atoms, however deep those lie. Each is within a sphere whose radius is about 0.4 of its atom's shortest bond, so a change in that bond at the face changes the value by that alone.", "The cut breaks 42.6 Cr–Cr (2.25 to 2.77 Å) and 34.0 Cr–Si (2.51 to 2.53 Å) bonds per nm², for the two new faces together.", "The slab's two sides differ, so its energy and stress are their means, and any pair of numbers is in the order of the terminations.", "The slab is bare and stoichiometric. A learned potential (PET-OMat) chose its cut and starting positions, from which r²SCAN relaxed it, with its middle held. A reconstruction may have been missed, and no other thickness was tried.", "The remaining notes are on the crystal's structure and ground state.", "r²SCAN can give a metal moments that are too large, or that the real one lacks, and can choose the wrong order."], "caution": "The crystal's structure or ground state is in some doubt; see the notes after the results.", "structure": {"cell": {"a": 4.509}, "sites": [["Cr", "6c", 0.25, 0, 0.5], ["Si", "2a", 0, 0, 0]], "relaxed_in": "r²SCAN", "starting_structure": "a measured one from the Crystallography Open Database", "slab": {"atoms": 32, "thickness_A": 10.4, "surface_cell": {"a": 6.36, "b": 6.39, "gamma": 60.1}}}, "values": {"mean_surface_energy_J_per_m2": 2.49, "work_function_eV": [4.5, 4.04], "mean_tensile_surface_stress_averaged_over_directions_N_per_m": -1.2, "outer_atoms_move_out_from_slab_middle_A": [{"Si": 0.05}, {"Cr": 0.2}], "moment_within_spheres_of_topmost_atoms_μB": [{"Cr": 3.04}, {"Cr": 3.21}], "their_moment_within_spheres_in_the_crystal_μB": [{"Cr": 1.01}, {"Cr": 1.01}]}, "measured": ["Measured on Cr3Si (phase not stated): work function 3.23 eV (1400 K, thermionic emission)."], "ground_state": {"method": "r²SCAN", "program": "dft", "energy_above_hull_meV_per_atom": 0, "magnetic_order": "antiferromagnetic"}, "notes_on_the_results": {"notes": ["Another cut of this face gives 2.45 J/m².", "The remaining notes are on the crystal's structure and ground state.", "Learned potentials relaxed some other structures of this formula and put them higher, and DFT didn't calculate them, so one may still be lower.", "In its magnetic order, a distortion strains the crystal by up to 0.4%, which is averaged out in the structure that is given."]}, "run_times": {"this_property": ["The learned potential PET-OMat, first guess at the structure, which DFT may not use (8 atoms): 11 s on 4 vCPUs (Intel Xeon).", "The learned potential PET-OMat, screening and relaxations of candidate slabs, 3 runs (at most 96 atoms): from 54 s (1 face) to 2.1 min (8 faces) on 16 vCPUs, summing to 4.1 min.", "r²SCAN relaxation in a fixed cell, 7 runs (spin-polarised, cell with vacuum): from 10 min (24 atoms, 64 k-points, 6 steps) to 97 min (64 atoms, 24 k-points, 6 steps) on 16 vCPUs, summing to 4.7 h.", "r²SCAN single point, 12 runs (spin-polarised): from 4.1 min (8 atoms, 2,160 k-points) to 35 min (64 atoms, 45 k-points, cell with vacuum) on 16 vCPUs, summing to 2.6 h.", "r²SCAN single point (64 atoms, 60 k-points, spin-polarised, cell with vacuum): 20 min on 32 vCPUs (AMD EPYC).", "Together these used 130 vCPU-hours.", "These runs were for 7 cuts of its faces together."]}}